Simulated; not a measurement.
{"material": "amorphous Ge₂₁Se₄₇S₂₀Te₁₂", "nominal_atomic_percent": {"Ge": 21.0, "S": 20.0, "Se": 47.0, "Te": 12.0}, "how_its_cells_were_made": "A learned potential (a NEP) cooled 6 melts of about 100 atoms (starting temperature 1200 K) at 0.7 K/ps, under 0.3 GPa, and another, PET-MAD, annealed them. VASP, in r²SCAN+rVV10 without spin, then relaxed each glass's atoms and volume at 0 K. The melts were cooled under a load, which was chosen to bring six trial glasses near their measured densities. So fast a quench leaves more disorder than a real glass has, and the composition may really crystallise or unmix.", "cell": "Number 1 of 6. One cell's values scatter about the glass's.", "atoms_in_the_cell": {"Ge": 21, "S": 20, "Se": 47, "Te": 12}, "structure": {"method": "A learned potential's quench, last relaxed in r²SCAN+rVV10 by our DFT code.", "cubic_cell_side_angstrom": 14.51, "positions_angstrom": {"Ge": [[14.06, 12.07, 9.11], [0.33, 6.77, 9.13], [6.67, 9.35, 13.96], [4.46, 9.41, 2.35], [10.02, 10.15, 13.28], [2.09, 9.77, 9.01], [13.48, 8.89, 0.05], [1.47, 4.72, 6.83], [1.93, 0.44, 13.39], [13.42, 2.13, 12.84], [6.88, 7.58, 4.28], [10.1, 8.4, 5.37], [7.96, 9.21, 10.64], [1.33, 2.22, 5.36], [12.36, 3.25, 1.71], [12.83, 6.1, 0.91], [12.99, 13.27, 12.13], [11.16, 11.09, 4.8], [2.38, 13.94, 4.05], [10.35, 13.79, 3.04], [8.16, 5.78, 9.89]], "S": [[12.82, 7.57, 9.56], [6.68, 10.44, 12.01], [2.67, 4.02, 5.07], [6.69, 7.46, 10.08], [10.07, 13.02, 5.12], [1.08, 2.51, 13.16], [13.19, 7.95, 2.08], [0.2, 10.28, 7.93], [10.75, 12.67, 8.48], [9.97, 9.67, 3.54], [10.97, 13.53, 13.18], [11.34, 9.79, 6.62], [0.98, 1.14, 3.48], [13.01, 11.37, 10.95], [8.23, 1.73, 14.1], [10.96, 4.9, 1.12], [1.71, 8.02, 10.35], [8.68, 9.46, 0.43], [8.19, 6.29, 2.96], [0.79, 6.84, 6.92]], "Se": [[3.28, 0.52, 0.85], [2.68, 4.3, 8.82], [6.66, 9.64, 3.17], [9.72, 1.59, 3.09], [8.8, 12.83, 1.49], [2.68, 10.41, 3.65], [2.17, 12.3, 2.34], [14.39, 4.46, 1.64], [12.03, 10.76, 14.41], [9.8, 6.24, 8.19], [3.53, 0.05, 11.65], [7.36, 1.17, 12.03], [11.74, 5.61, 9.35], [0.29, 13.22, 13.77], [11.81, 2.41, 3.85], [6.65, 4.02, 9.38], [7.94, 8.07, 6.33], [9.24, 5.14, 4.51], [5.73, 4.8, 7.38], [1.51, 13.26, 9.67], [11.24, 6.38, 4.9], [2.27, 7.34, 14.27], [8.95, 5.0, 12.01], [4.78, 10.58, 0.3], [12.96, 7.01, 13.23], [10.04, 8.51, 11.54], [2.64, 11.43, 10.61], [0.62, 4.58, 10.01], [12.16, 1.41, 0.21], [9.62, 14.32, 9.46], [4.66, 14.51, 4.72], [8.93, 2.61, 6.89], [12.59, 13.43, 2.28], [4.75, 6.76, 4.82], [12.69, 13.37, 7.64], [13.18, 0.77, 10.89], [14.07, 3.32, 6.48], [6.18, 7.04, 13.89], [12.54, 4.15, 11.99], [8.37, 10.68, 8.83], [7.39, 3.65, 0.13], [9.49, 12.24, 12.22], [3.81, 9.12, 7.51], [1.42, 13.3, 6.14], [5.98, 13.04, 3.49], [7.08, 14.38, 1.8], [2.44, 0.78, 6.93]], "Te": [[3.34, 3.09, 1.19], [10.34, 3.03, 11.2], [6.24, 12.07, 8.95], [7.8, 0.41, 7.81], [4.11, 7.19, 12.44], [13.48, 11.55, 3.78], [5.06, 2.08, 11.78], [5.83, 3.23, 2.15], [1.37, 9.77, 14.13], [4.71, 11.38, 6.8], [6.8, 3.07, 5.7], [3.72, 6.9, 2.4]]}}, "density": {"method": "The volume that VASP's r²SCAN+rVV10 gave after the learned potential's quench.", "known_error": "It was about 4% under the measured density in 32 chalcogenide glasses and films.", "g_per_cm3": 4.03}, "thermal_conductivity": {"method": "Calculated by the harmonic theory of Allen and Feldman, in r²SCAN+rVV10 without spin, by our plane-wave PAW DFT code. That relaxed the cell's atoms again at its volume, to 0.003 eV/Å, and found its force constants by perturbation theory, at 300 eV and Γ. They were interpolated to 4×4×4 wavevectors, with the long-ranged forces of the Born charges. A mode's diffusivity sums its couplings to the others by the heat flux, and we gave that sum's delta function a Gaussian's standard deviation of 0.43 meV, which is four spacings of the lower half of the modes. The modes have Bose–Einstein statistics, and the structure is frozen at every temperature. Anharmonicity, the long free paths of sound waves, any electrons' heat and a film's interfaces are left out.", "known_error": "It usually reads low, and it failed its check on changes. For about 35 chalcogenide glasses and films at room temperature, it gave a median of about 0.75 of the measured value, and 0.6 to 1.15 for eight in ten. Most bulk selenides read about 0.7, as did Ge₂Sb₂Te₅, the best-measured film, while one laboratory's films and two Te-rich glasses mostly read high. It followed the changes among bulk Ge–Ga–Se glasses, but among like tellurides it did worse than assuming none. Other temperatures are unchecked, and many such glasses soften or crystallise below 600 K.", "at_300_k_w_per_m_k": 0.134, "along_x_y_and_z_at_300_k_w_per_m_k": [0.145, 0.152, 0.105], "by_temperature_w_per_m_k": {"100 K": 0.123, "150 K": 0.129, "200 K": 0.132, "250 K": 0.133, "300 K": 0.134, "400 K": 0.135, "500 K": 0.135, "600 K": 0.135}}, "dielectric_response": {"method": "Perturbation theory in r²SCAN+rVV10 by our DFT code, on one shifted k-point, with the ions' part from the harmonic modes at Γ. One soft mode can dominate that part in a cell.", "known_error": "These weren't checked against measurements, and defect levels in a quenched cell's gap can inflate them. In 99 chalcogenide cells the electronic constant was a median 6% above that of a method in VASP, and the static one 9%.", "electronic_dielectric_constant": 6.65, "static_dielectric_constant": 9.06, "mean_born_charges_e": {"Ge": 2.54, "S": -1.32, "Se": -0.71, "Te": 0.54}}, "run_times": ["r²SCAN+rVV10 relaxation, perturbation theory with a field and Allen–Feldman sums in our DFT code (100 atoms): 968 s on 16 vCPUs (AMD EPYC)."]}